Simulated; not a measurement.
{"formula": "C30H26Cu3N4O10", "space_group": "P-1", "property": "electric field gradients and quadrupole couplings", "method": {"name": "r²SCAN+rVV10", "program": "dft", "known_error": "In our tests on 74 crystals, none a known magnet or with a U, 83 quadrupole couplings lay typically 10% from the measured ones, but small ones can be far off, and in four salts with nearly degenerate d orbitals Fe's Mössbauer splittings were mostly 1.6 to 3 times too large."}, "notes": ["The gradients are for atoms at rest. Vzz is the tensor's principal value of largest size. A coupling is the size of eQVzz/h, for the isotope's tabulated quadrupole moment Q (Stone, IAEA, INDC(NDS)-0833, 2021). A site's number counts its element's sites in the structure's order.", "The gradients are those of the magnetic state, whose order, uneven filling of the orbitals or slight distortion can give a site a gradient or an asymmetry that the structure's symmetry forbids. Where it makes a site's atoms differ, the largest is given. An NQR line leaves out the hyperfine field of that order, which would split it.", "Our tests had no ²H, and no ¹⁴N in a molecule. Where water or a CH₃, NH₃ or NH₄ group turns, a measured coupling is an average, and can be far smaller.", "The remaining notes are on the crystal's structure and ground state.", "r²SCAN binds monovalent Cu in oxides too weakly against divalent Cu and the metal, by about 0.1 eV for each Cu atom in our test against measurement. So it makes Cu₂O unstable against CuO and Cu, though the real one is stable.", "Without a U, the gap in r²SCAN+rVV10 of a compound with moments on an open d shell can be several times too narrow.", "r²SCAN+rVV10 can choose the wrong magnetic order, or give one to a crystal that really has none."], "caution": "Some of these results are doubtful; see the notes after them.", "values": {"sites": {"N1": {"Vzz_1e21_V_per_m2": 6.89, "asymmetry": 0.68, "isotope": "14N", "quadrupole_coupling_size_MHz": 3.41, "highest_NQR_line_MHz": 3.13}, "N2": {"Vzz_1e21_V_per_m2": 7.2, "asymmetry": 0.46, "isotope": "14N", "quadrupole_coupling_size_MHz": 3.56, "highest_NQR_line_MHz": 3.08}, "H1": {"Vzz_1e21_V_per_m2": 2.88, "asymmetry": 0.09, "isotope": "2H", "quadrupole_coupling_size_MHz": 0.199, "highest_NQR_line_MHz": 0.154}, "H2": {"Vzz_1e21_V_per_m2": 2.89, "asymmetry": 0.06, "isotope": "2H", "quadrupole_coupling_size_MHz": 0.2, "highest_NQR_line_MHz": 0.153}, "H3": {"Vzz_1e21_V_per_m2": 2.78, "asymmetry": 0.08, "isotope": "2H", "quadrupole_coupling_size_MHz": 0.192, "highest_NQR_line_MHz": 0.148}, "H4": {"Vzz_1e21_V_per_m2": 3.49, "asymmetry": 0.13, "isotope": "2H", "quadrupole_coupling_size_MHz": 0.241, "highest_NQR_line_MHz": 0.189}, "H5": {"Vzz_1e21_V_per_m2": 2.97, "asymmetry": 0.07, "isotope": "2H", "quadrupole_coupling_size_MHz": 0.206, "highest_NQR_line_MHz": 0.158}, "H6": {"Vzz_1e21_V_per_m2": 2.67, "asymmetry": 0.08, "isotope": "2H", "quadrupole_coupling_size_MHz": 0.184, "highest_NQR_line_MHz": 0.142}, "H7": {"Vzz_1e21_V_per_m2": 2.74, "asymmetry": 0.08, "isotope": "2H", "quadrupole_coupling_size_MHz": 0.189, "highest_NQR_line_MHz": 0.146}, "H8": {"Vzz_1e21_V_per_m2": 2.74, "asymmetry": 0.09, "isotope": "2H", "quadrupole_coupling_size_MHz": 0.189, "highest_NQR_line_MHz": 0.146}, "H9": {"Vzz_1e21_V_per_m2": 3.2, "asymmetry": 0.16, "isotope": "2H", "quadrupole_coupling_size_MHz": 0.221, "highest_NQR_line_MHz": 0.175}, "H10": {"Vzz_1e21_V_per_m2": 2.72, "asymmetry": 0.08, "isotope": "2H", "quadrupole_coupling_size_MHz": 0.188, "highest_NQR_line_MHz": 0.144}, "H11": {"Vzz_1e21_V_per_m2": 2.9, "asymmetry": 0.08, "isotope": "2H", "quadrupole_coupling_size_MHz": 0.2, "highest_NQR_line_MHz": 0.154}, "H12": {"Vzz_1e21_V_per_m2": 2.9, "asymmetry": 0.06, "isotope": "2H", "quadrupole_coupling_size_MHz": 0.2, "highest_NQR_line_MHz": 0.154}, "H13": {"Vzz_1e21_V_per_m2": 2.91, "asymmetry": 0.09, "isotope": "2H", "quadrupole_coupling_size_MHz": 0.201, "highest_NQR_line_MHz": 0.155}, "Cu1": {"Vzz_1e21_V_per_m2": -13.3, "asymmetry": 0.2, "Vzz_axis": "at 90° to its shortest bond (to O)", "isotope": "63Cu", "quadrupole_coupling_size_MHz": 71.0, "highest_NQR_line_MHz": 35.7}, "Cu2": {"Vzz_1e21_V_per_m2": -7.48, "asymmetry": 0.46, "Vzz_axis": "at 89° to its shortest bond (to O)", "isotope": "63Cu", "quadrupole_coupling_size_MHz": 39.8, "highest_NQR_line_MHz": 20.6}, "C1": {"Vzz_1e21_V_per_m2": 1.24, "asymmetry": 0.92}, "C2": {"Vzz_1e21_V_per_m2": 2.42, "asymmetry": 0.4}, "C3": {"Vzz_1e21_V_per_m2": 3.17, "asymmetry": 0.59}, "C4": {"Vzz_1e21_V_per_m2": -3.05, "asymmetry": 0.14}, "C5": {"Vzz_1e21_V_per_m2": 2.12, "asymmetry": 0.31}, "C6": {"Vzz_1e21_V_per_m2": 2.34, "asymmetry": 0.09}, "C7": {"Vzz_1e21_V_per_m2": 3.83, "asymmetry": 0.04}, "C8": {"Vzz_1e21_V_per_m2": -3.06, "asymmetry": 0.29}, "C9": {"Vzz_1e21_V_per_m2": 2.12, "asymmetry": 0.27}, "C10": {"Vzz_1e21_V_per_m2": -2.7, "asymmetry": 0.06}, "C11": {"Vzz_1e21_V_per_m2": 2.11, "asymmetry": 0.3}, "C12": {"Vzz_1e21_V_per_m2": 3.33, "asymmetry": 0.65}, "C13": {"Vzz_1e21_V_per_m2": -2.6, "asymmetry": 0.68}, "C14": {"Vzz_1e21_V_per_m2": 2.16, "asymmetry": 0.55}, "C15": {"Vzz_1e21_V_per_m2": 1.16, "asymmetry": 0.86}, "O1": {"Vzz_1e21_V_per_m2": 14.9, "asymmetry": 0.74, "isotope": "17O", "quadrupole_coupling_size_MHz": 9.22, "highest_NQR_line_MHz": 2.55}, "O2": {"Vzz_1e21_V_per_m2": 11.7, "asymmetry": 0.45, "isotope": "17O", "quadrupole_coupling_size_MHz": 7.26, "highest_NQR_line_MHz": 2.1}, "O3": {"Vzz_1e21_V_per_m2": -15.8, "asymmetry": 0.95, "isotope": "17O", "quadrupole_coupling_size_MHz": 9.76, "highest_NQR_line_MHz": 2.6}, "O4": {"Vzz_1e21_V_per_m2": 11.8, "asymmetry": 0.48, "isotope": "17O", "quadrupole_coupling_size_MHz": 7.28, "highest_NQR_line_MHz": 2.1}, "O5": {"Vzz_1e21_V_per_m2": 13.1, "asymmetry": 0.14, "isotope": "17O", "quadrupole_coupling_size_MHz": 8.09, "highest_NQR_line_MHz": 2.42}}}, "structure": {"cell": {"a": 7.756, "b": 10.124, "c": 10.158, "alpha": 112.21, "beta": 94.37, "gamma": 106.36}, "sites": [["N", "2i", 0.155, 0.1543, 0.1969], ["N", "2i", 0.3031, 0.1283, 0.2542], ["H", "2i", 0.1066, 0.5517, 0.4133], ["H", "2i", 0.0596, 0.8355, 0.3142], ["H", "2i", 0.0715, 0.3195, 0.9176], ["H", "2i", 0.1425, 0.9982, 0.698], ["H", "2i", 0.1658, 0.3739, 0.6088], ["H", "2i", 0.2494, 0.3725, 0.3553], ["H", "2i", 0.2971, 0.3673, 0.8845], ["H", "2i", 0.2646, 0.2298, 0.4613], ["H", "2i", 0.3157, 0.1593, 0.9313], ["H", "2i", 0.2619, 0.3793, 0.0591], ["H", "2i", 0.2797, 0.7235, 0.1817], ["H", "2i", 0.4504, 0.5568, 0.7937], ["H", "2i", 0.4451, 0.2771, 0.6791], ["Cu", "1a", 0, 0, 0], ["Cu", "2i", 0.4024, 0.9902, 0.1224], ["C", "2i", 0.0127, 0.6688, 0.7658], ["C", "2i", 0.0142, 0.5251, 0.6703], ["C", "2i", 0.1394, 0.2872, 0.2641], ["C", "2i", 0.1667, 0.7648, 0.8781], ["C", "2i", 0.1683, 0.4853, 0.6817], ["C", "2i", 0.1777, 0.8293, 0.3727], ["C", "2i", 0.2081, 0.3142, 0.942], ["C", "2i", 0.2047, 0.8855, 0.5218], ["C", "2i", 0.3031, 0.7683, 0.2993], ["C", "2i", 0.3272, 0.7255, 0.8865], ["C", "2i", 0.3267, 0.5862, 0.7871], ["C", "2i", 0.3538, 0.181, 0.3954], ["C", "2i", 0.3611, 0.8857, 0.605], ["C", "2i", 0.455, 0.7662, 0.3762], ["C", "2i", 0.4874, 0.824, 0.5302], ["O", "2i", 0.0861, 0.9446, 0.5942], ["O", "2i", 0.1742, 0.8962, 0.9812], ["O", "2i", 0.1935, 0.1596, 0.8974], ["O", "2i", 0.3774, 0.9461, 0.7447], ["O", "2i", 0.4723, 0.8293, 0.989]], "relaxed_in": "r²SCAN+rVV10", "starting_structure": "a measured one from the Crystallography Open Database"}, "ground_state": {"method": "r²SCAN+rVV10", "program": "dft", "energy_above_hull_meV_per_atom": 274, "magnetic_order": "ferrimagnetic", "kind_of_order_is_decided_in_this_method": false}, "notes_on_the_results": {"notes": ["By Löwdin's projections, Cu1's d orbitals hold 9.31 electrons, and dxy + dx²−y² − (dxz + dyz)/2 − dz² is −0.58, with z along the axis of Vzz; Cu2's d orbitals hold 9.29 electrons, and dxy + dx²−y² − (dxz + dyz)/2 − dz² is −0.57, with z along the axis of Vzz. These counts move charge from anions to cations, so they compare only between sites with like neighbours, and to about 0.03 electron. A positive imbalance makes Vzz more positive, but uneven p orbitals, which aren't counted, often outweigh it.", "Where the asymmetry is near 1, Vzz's sign and axis say little.", "The remaining notes are on the crystal's structure and ground state.", "Its volume ends 6% smaller than in the measured structure from which it began. The calculation leaves out thermal and zero-point expansion.", "The magnetic order is undecided, since the lowest states are too close to rank with confidence."]}, "run_times": {"this_property": ["r²SCAN+rVV10 single point with electric field gradients (73 atoms, 96 k-points, spin-polarised): 3.3 min on 16 vCPUs (AMD EPYC).", "r²SCAN+rVV10 single point (73 atoms, 96 k-points, spin-polarised): 4.5 min on 16 vCPUs (AMD EPYC).", "Together these used 2.1 vCPU-hours."]}}